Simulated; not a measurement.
{"material": "amorphous SiO₂/largely crystalline HfO₂ with an oxide layer of 50% Lu and 50% P", "family": "dipole layers between amorphous silica and largely crystalline hafnia", "design": {"dopant": "P", "codopant": "Lu", "share": 50}, "added_cations_1e14_per_cm2": {"Lu": 3.63, "P": 3.63}, "method": "Learned potentials made this structure. NEP89 quenched the two films, and PET-MAD relaxed them, and then, with every mass set to 25 u, melted the middle of the stack at 5000 K, held it at 3200 K for 4.5 ps, cooled it to 1400 K in 9 ps and then to 100 K, and relaxed it. r²SCAN at 500 eV (PAW, Γ point, dipole correction) then relaxed it for up to 12 steps, towards 0.12 eV/Å. Atoms tagged 0 stayed where the potentials put them, and those tagged 2 moved as one body. The undoped stacks' and crystalline oxides' values were calculated beforehand in the DFT code, with the same PAW files. A threshold shift is the vacuum step of a blank, which is the same stack with a layer of HfO₂, less this stack's. In trials with P alone, no chain of bonds joined the silica to the hafnia in 3 of 16 cells. The shift of such a cell is that of two separate faces with the oxide between them, and not of a bonded gate stack.", "check_against_measurements": "This method missed its check: for six elements, differences between mean shifts were 0.32 V off, where 0.25 was allowed and predicting no change gives 0.44. That supports a large change's direction, and not its size. The other quantities are unchecked. No measured shift was compared for Lu. No measured shift was compared for P.", "limits": "There is no silicon channel, gate metal or fixed charge, and the layer was put at the interface by hand. The potentials have no explicit long-range electrostatics. PET-MAD's energies favour large dipoles more than r²SCAN's do, so it probably exaggerates differences between layers. The slab's free faces can set its gap. The melt's height is fixed by an assumed volume for each oxide, which the added thickness mostly repeats.", "note": "This is one small glass. Its step scatters from glass to glass by 0.6 to 1.2 V, depending on the layer, so only the mean of many is a prediction. A state's shares are as the DFT code divides it among the atoms, and another division would give other shares.", "zero_of_the_shifts": "The blank only adds HfO₂ to HfO₂, which should shift nothing, yet its vacuum step lies 0.26 ± 0.05 V from that of the stack with no layer, for an unknown cause. So the zero of these shifts is unsure by about that much, and those from the blank were mostly more negative than the measured ones.", "threshold_shift_of_all_cells_V": {"mean": -0.295, "standard_error": 0.094, "cells": 126, "mean_from_the_stack_with_no_layer": -0.034}, "r2SCAN": {"vacuum_step_hafnia_less_silica_eV": -3.577, "slab_gap_eV": 2.716, "highest_filled_state_shares": {"O": 0.92, "Si": 0.02, "Hf": 0.0, "Lu": 0.05, "P": 0.0}, "lowest_empty_state_shares": {"O": 0.39, "Si": 0.0, "Hf": 0.61, "Lu": 0.0, "P": 0.0}, "threshold_shift_V": 1.752, "largest_force_left_eV_per_angstrom": 0.06, "dopants": {"Lu": {"effective_coordination_number": 4.42, "oxygen_bond_angstrom": 2.149, "share_of_its_oxygens_on_Si": 0.25, "share_of_its_oxygens_on_Hf": 0.5}, "P": {"effective_coordination_number": 3.86, "oxygen_bond_angstrom": 1.539, "share_of_its_oxygens_on_Si": 0.0, "share_of_its_oxygens_on_Hf": 0.56}}, "Si_O_Si_bridges": 45, "oxygens_on_one_Si": 6, "O_O_bonds": 0}, "structure_from_the_learned_potentials": {"cell_angstrom": [10.5, 10.5, 30.0], "elements": "O Si O O O O O O Si Si O O O Si O O O Si O O Si O O O Si Si O Si Si Si Si O O O O O O Si Si O Si O Si O O O O O Si Si O O O Si O O O Si O O Si O Si O O Si Si O O O O O Hf O O O Hf O O O O O O O O O Hf O Hf O O O O O O O Hf O O O O O Hf O Hf O O O Hf O Hf Hf Hf O O O Hf O Hf Hf O O O Hf Hf O Hf O Hf O O Hf O O O Hf O Hf Hf Hf O Hf O O Lu O O P O O O O O O O O O O Lu P O Lu O P O O Lu P", "tags": "110000110001111101010001101100011000100010010101110001001001010101101000212111222211222212122122111221111212222212121111211221222122111112122111111111111111111111111111", "positions_angstrom": [[8.78, 6.566, 17.13], [0.712, 1.247, 9.435], [7.84, 9.416, 5.81], [8.157, 5.403, 7.599], [1.144, 0.239, 6.056], [3.814, 4.537, 5.797], [6.698, 8.255, 10.083], [7.11, 0.663, 9.642], [5.002, 1.686, 6.332], [2.759, 5.348, 6.76], [5.724, 2.92, 5.586], [2.164, 6.892, 12.589], [4.907, 10.2, 10.444], [4.978, 1.094, 11.339], [9.318, 3.85, 12.083], [7.519, 6.062, 11.578], [7.448, 3.324, 9.107], [8.974, 5.36, 11.434], [1.737, 1.59, 8.178], [3.543, 1.372, 12.0], [8.158, 5.497, 5.971], [0.932, 2.723, 5.858], [3.029, 6.828, 6.178], [9.264, 5.124, 9.858], [9.212, 9.374, 11.842], [9.995, 9.21, 8.862], [9.679, 8.774, 10.402], [0.312, 3.181, 11.752], [6.322, 9.556, 6.376], [4.019, 7.942, 6.794], [8.679, 4.283, 8.649], [5.454, 5.836, 10.076], [10.209, 8.963, 13.053], [1.177, 5.092, 6.658], [6.14, 9.698, 7.994], [0.122, 8.522, 5.814], [1.317, 4.427, 12.001], [4.744, 5.787, 8.656], [5.435, 4.437, 6.041], [9.903, 0.354, 8.912], [6.245, 6.95, 11.028], [5.652, 0.36, 5.715], [0.051, 3.935, 6.436], [0.461, 5.675, 14.263], [9.838, 3.474, 7.831], [5.359, 2.373, 10.415], [8.956, 8.503, 7.85], [1.523, 0.372, 10.588], [2.029, 0.795, 12.097], [6.393, 2.09, 9.19], [4.578, 7.365, 8.23], [5.369, 8.294, 5.962], [9.338, 4.465, 5.482], [7.572, 0.254, 12.857], [8.583, 6.984, 5.571], [2.973, 9.179, 6.703], [0.28, 2.609, 10.213], [1.333, 9.26, 6.66], [5.412, 1.902, 7.877], [10.089, 6.385, 11.962], [9.041, 8.372, 6.228], [6.129, 0.865, 12.454], [1.845, 1.586, 6.559], [7.875, 0.602, 14.371], [5.596, 4.886, 7.603], [0.952, 5.866, 12.742], [6.236, 9.734, 9.588], [3.397, 1.702, 6.149], [8.943, 0.522, 11.911], [3.217, 5.222, 8.342], [0.969, 8.95, 8.217], [6.674, 5.241, 5.342], [6.516, 7.761, 24.232], [1.26, 2.746, 20.178], [10.472, 6.023, 24.605], [2.048, 8.043, 19.695], [8.24, 9.595, 19.185], [9.322, 2.516, 21.022], [2.414, 9.519, 24.652], [5.219, 9.51, 24.601], [2.732, 4.263, 22.828], [0.013, 4.274, 22.642], [4.232, 9.524, 20.972], [4.432, 0.732, 18.93], [2.415, 6.013, 24.646], [7.988, 0.764, 22.841], [6.514, 0.762, 24.228], [7.66, 9.515, 24.658], [0.314, 7.623, 20.546], [0.019, 0.766, 22.645], [9.272, 4.248, 19.015], [10.464, 2.526, 24.596], [2.738, 0.764, 22.837], [8.157, 9.698, 17.291], [5.269, 7.756, 22.643], [7.991, 7.768, 22.847], [3.345, 9.523, 19.068], [4.113, 2.458, 20.998], [9.536, 0.89, 19.006], [5.262, 4.26, 22.636], [2.408, 2.518, 24.647], [2.083, 1.67, 17.132], [5.608, 0.773, 20.557], [9.777, 9.461, 20.869], [0.058, 4.275, 20.55], [0.021, 7.78, 22.652], [6.56, 5.742, 20.444], [7.985, 4.27, 22.835], [3.853, 6.013, 23.119], [7.656, 2.515, 24.647], [9.103, 6.018, 23.131], [1.265, 4.267, 24.225], [3.072, 6.279, 19.048], [5.268, 0.757, 22.64], [1.885, 0.272, 19.661], [5.218, 6.006, 24.597], [5.763, 7.761, 20.59], [6.585, 2.82, 20.378], [0.8, 9.321, 14.574], [7.984, 5.893, 18.982], [5.213, 2.514, 24.594], [7.345, 7.76, 19.225], [3.792, 4.346, 18.999], [1.27, 7.768, 24.235], [1.265, 0.767, 24.23], [4.064, 6.07, 20.976], [3.854, 9.514, 23.124], [7.66, 6.012, 24.656], [9.098, 2.519, 23.122], [9.362, 6.129, 20.882], [10.47, 9.526, 24.616], [3.849, 2.514, 23.117], [7.07, 0.738, 19.185], [5.705, 3.661, 15.849], [6.768, 9.523, 20.86], [8.14, 2.442, 19.158], [10.001, 8.019, 18.686], [6.51, 4.263, 24.224], [0.267, 0.924, 20.533], [9.107, 9.519, 23.136], [2.739, 7.766, 22.84], [5.144, 4.255, 20.538], [4.539, 7.754, 19.032], [0.671, 6.233, 17.29], [8.649, 0.826, 16.207], [2.229, 8.026, 15.116], [7.49, 2.415, 17.192], [10.109, 7.333, 17.252], [0.448, 0.63, 15.485], [6.853, 4.64, 17.906], [0.95, 1.914, 12.604], [3.285, 6.665, 17.027], [7.687, 9.125, 12.444], [8.212, 4.286, 15.739], [1.271, 3.105, 15.212], [1.34, 5.74, 20.127], [3.256, 9.166, 17.06], [4.591, 7.933, 15.204], [3.662, 8.098, 13.198], [3.418, 7.92, 16.154], [10.155, 2.462, 16.879], [10.321, 4.657, 15.854], [2.202, 10.037, 13.167], [6.991, 3.806, 16.521], [5.252, 7.448, 12.148], [10.324, 8.396, 16.191], [2.959, 2.282, 18.964], [0.955, 1.988, 16.172]]}, "structure_after_r2SCAN": {"cell_angstrom": [10.5, 10.5, 30.0], "elements": "O Si O O O O O O Si Si O O O Si O O O Si O O Si O O O Si Si O Si Si Si Si O O O O O O Si Si O Si O Si O O O O O Si Si O O O Si O O O Si O O Si O Si O O Si Si O O O O O Hf O O O Hf O O O O O O O O O Hf O Hf O O O O O O O Hf O O O O O Hf O Hf O O O Hf O Hf Hf Hf O O O Hf O Hf Hf O O O Hf Hf O Hf O Hf O O Hf O O O Hf O Hf Hf Hf O Hf O O Lu O O P O O O O O O O O O O Lu P O Lu O P O O Lu P", "tags": "110000110001111101010001101100011000100010010101110001001001010101101000212111222211222212122122111221111212222212121111211221222122111112122111111111111111111111111111", "positions_angstrom": [[8.774, 6.772, 17.059], [0.702, 1.266, 9.419], [7.84, 9.416, 5.81], [8.157, 5.403, 7.599], [1.144, 0.239, 6.056], [3.814, 4.537, 5.797], [6.716, 8.276, 10.096], [7.106, 0.664, 9.647], [5.002, 1.686, 6.332], [2.759, 5.348, 6.76], [5.724, 2.92, 5.586], [2.2, 6.963, 12.529], [4.899, 10.206, 10.444], [4.985, 1.115, 11.314], [9.358, 3.906, 12.101], [7.556, 6.093, 11.573], [7.448, 3.324, 9.107], [9.006, 5.399, 11.406], [1.737, 1.59, 8.178], [3.553, 1.434, 11.966], [8.158, 5.497, 5.971], [0.932, 2.723, 5.858], [3.029, 6.828, 6.178], [9.284, 5.12, 9.847], [9.218, 9.404, 11.836], [9.995, 9.21, 8.862], [9.68, 8.789, 10.409], [0.343, 3.237, 11.734], [6.322, 9.556, 6.376], [4.019, 7.942, 6.794], [8.679, 4.283, 8.649], [5.475, 5.842, 10.07], [10.238, 9.04, 13.054], [1.177, 5.092, 6.658], [6.14, 9.698, 7.994], [0.122, 8.522, 5.814], [1.352, 4.483, 11.99], [4.744, 5.787, 8.656], [5.435, 4.437, 6.041], [9.903, 0.354, 8.912], [6.271, 6.95, 11.009], [5.652, 0.36, 5.715], [0.051, 3.935, 6.436], [0.439, 5.834, 14.19], [9.838, 3.474, 7.831], [5.376, 2.39, 10.405], [8.956, 8.503, 7.85], [1.523, 0.398, 10.576], [2.044, 0.867, 12.051], [6.398, 2.092, 9.174], [4.578, 7.365, 8.23], [5.369, 8.294, 5.962], [9.338, 4.465, 5.482], [7.578, 0.28, 12.818], [8.583, 6.984, 5.571], [2.973, 9.179, 6.703], [0.293, 2.636, 10.21], [1.333, 9.26, 6.66], [5.412, 1.902, 7.877], [10.134, 6.444, 11.869], [9.041, 8.372, 6.228], [6.117, 0.868, 12.453], [1.845, 1.586, 6.559], [7.898, 0.685, 14.321], [5.596, 4.886, 7.603], [0.98, 5.947, 12.673], [6.234, 9.739, 9.581], [3.397, 1.702, 6.149], [8.937, 0.55, 11.872], [3.217, 5.222, 8.342], [0.969, 8.95, 8.217], [6.674, 5.241, 5.342], [6.73, 8.047, 24.167], [1.453, 3.028, 20.077], [10.686, 6.309, 24.54], [2.194, 8.338, 19.62], [8.387, 9.878, 19.162], [9.514, 2.806, 20.96], [2.628, 9.805, 24.588], [5.433, 9.796, 24.537], [2.947, 4.55, 22.764], [0.227, 4.561, 22.577], [4.384, 9.816, 20.909], [4.61, 1.001, 18.833], [2.629, 6.299, 24.581], [8.202, 1.051, 22.776], [6.728, 1.048, 24.164], [7.874, 9.801, 24.593], [0.483, 7.896, 20.462], [0.233, 1.052, 22.58], [9.499, 4.521, 18.952], [10.678, 2.812, 24.531], [2.952, 1.05, 22.772], [8.244, 9.908, 17.284], [5.483, 8.042, 22.578], [8.205, 8.055, 22.782], [3.5, 9.806, 18.979], [4.296, 2.745, 20.926], [9.692, 1.181, 18.93], [5.476, 4.547, 22.571], [2.622, 2.804, 24.582], [2.049, 2.011, 17.105], [5.761, 1.06, 20.493], [9.962, 9.74, 20.794], [0.257, 4.532, 20.482], [0.235, 8.066, 22.588], [6.759, 6.042, 20.458], [8.199, 4.556, 22.77], [4.067, 6.299, 23.054], [7.87, 2.801, 24.582], [9.317, 6.305, 23.066], [1.479, 4.553, 24.16], [3.25, 6.548, 19.026], [5.482, 1.043, 22.576], [2.061, 0.565, 19.58], [5.432, 6.292, 24.532], [5.924, 8.043, 20.526], [6.784, 3.064, 20.413], [0.835, 9.507, 14.524], [8.2, 6.183, 19.016], [5.428, 2.8, 24.529], [7.497, 8.031, 19.204], [3.98, 4.633, 18.961], [1.485, 8.055, 24.17], [1.479, 1.054, 24.165], [4.262, 6.352, 20.927], [4.068, 9.8, 23.059], [7.874, 6.298, 24.591], [9.312, 2.805, 23.057], [9.532, 6.386, 20.843], [10.684, 9.813, 24.551], [4.063, 2.801, 23.052], [7.252, 1.028, 19.181], [5.511, 3.954, 16.255], [6.922, 9.804, 20.822], [8.265, 2.763, 19.074], [10.078, 8.112, 18.636], [6.725, 4.549, 24.159], [0.433, 1.214, 20.429], [9.321, 9.805, 23.071], [2.953, 8.052, 22.775], [5.375, 4.528, 20.447], [4.695, 8.043, 18.97], [0.668, 6.381, 17.134], [8.667, 1.014, 16.13], [2.249, 8.197, 15.092], [7.461, 2.555, 17.148], [10.135, 7.496, 17.152], [0.5, 0.831, 15.464], [7.04, 4.682, 18.168], [0.97, 1.968, 12.597], [3.319, 6.925, 17.025], [7.71, 9.147, 12.475], [8.018, 4.522, 15.767], [1.232, 3.335, 15.113], [1.507, 6.031, 20.065], [3.307, 9.412, 16.989], [4.635, 8.138, 15.168], [3.7, 8.18, 13.115], [3.453, 8.146, 16.099], [10.101, 2.697, 16.757], [10.19, 4.853, 15.746], [2.226, 10.124, 13.134], [6.914, 3.987, 16.656], [5.292, 7.44, 12.15], [10.346, 8.606, 16.154], [3.15, 2.576, 18.833], [0.941, 2.237, 16.094]]}, "run_times": ["melt and quench of 2 cells with the learned potential PET-MAD, 64 runs (168 atoms): 2,691 to 5,800 s each on 4 vCPUs (AMD EPYC, Intel Xeon).", "r²SCAN relaxation, 128 runs (168 atoms): 142 to 1,393 s each on 16 vCPUs (AMD EPYC, Intel Xeon).", "HSE06 single point, 4 runs (168 atoms): 432 to 876 s each on 16 vCPUs (AMD EPYC, Intel Xeon)."]}